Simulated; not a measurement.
{"material": "Hf0.25Zr0.75O2 with uncompensated vacancies on 4.69% of the O sites, stress-free", "series": ["Hf0.25Zr0.75O2 with n uncompensated anion vacancies, in a cell of 32 formula units, stress-free: the number n changes", "Fluorite oxides with 3 uncompensated anion vacancies, in a cell of 32 formula units, stress-free: the host changes"], "method": "Plane-wave PAW DFT in our DFT code, with static nuclei, in a neutral periodic cell of 32 formula units, Zr24Hf8O61. Structures were searched with the learned potential PET-MAD, which also proposed the steps, and relaxed on r²SCAN+rVV10's forces at the k-point (¼, ¼, ¼). Values in r²SCAN, PBEsol and LDA are each relaxed again in that functional, on its own lattice, and HSE06's are single points on the r²SCAN+rVV10 structures. Energies, gaps and charges are taken on four k-points that include Γ, after a search for lower electronic states, which also tries spin in the main method, and in the others if the gap is narrow. A gap is between the last filled and the first empty level there, a defect's included. The smooth cutoff is centred at 570 eV, or 510 eV in HSE06. The cell's edges are free and its angles held, but for the monoclinic phase's own. The polar phase's long axis is a, its polar and spacer layers alternate along b, and its polar axis is c. Space groups are those of the pure oxides. Each phase was tested for a plateau by relaxing its atoms further, towards 0.001 eV/Å, and then its cell if they moved, and any fall of over 0.5 meV per formula unit was kept. The cations are in one fixed quasi-random arrangement. Coordinations are Hoppe's effective ones, with their weighted bond lengths. Uncompensated vacancies were put in one at a time, and r²SCAN+rVV10 tried each on every distinct site of each stress-free phase. The search for the tetragonal phase leans against forms in which Hf and Zr lose their eighth bond, and of two searches for a sevenfold phase, one that keeps it whole is preferred to one that half collapses. Two cells' levels are lined up by the mean electrostatic potential at their O atoms. There is no vibrational, surface or interface energy.", "known_errors": ["The checks against measurements give mean differences, for r²SCAN+rVV10 unless another method is named. Our marks were set beforehand. A value's is in brackets, and changes between compositions or stresses have to be within 50% of their size, with 80% going the right way.", "The polar phase's lattice constants, against measured ones of HfO2 with Ce, Y or Zr and of ZrO2: 0.6% off on 16 values (mark 1%). This met our marks.", "The HSE06 gap, against a film of Hf0.5Zr0.5O2: 6% too high on 1 value (mark 10%). This met our marks.", "The tetragonal phase's energy over the monoclinic's at 0 K, against the heats of that change in hot HfO2 and ZrO2: 28% too high on 2 values (mark 30%); the change is 98% off. This missed our marks.", "Whether the dopants with which one lab found a high remanent polarisation (Y, La, Sr, Ba, Nd, Sm and Er) favour polar over monoclinic HfO2, at 6.25%, more than those with a low one (Al, Ga, In, Mg, Co and Ni): 42 of 42 pairs go the right way. This met our marks. The order within either group wasn't tested.", "Which way HfO2's phases move with more Y, Sr, Ba, Mg or Ce, against experiment: 5 of 6 go the right way. This met our marks. The wrong one is Mg's.", "Other dopants weren't checked, nor the effects of vacancies or strain.", "VASP's r²SCAN+rVV10 differs by 6% on 23 energies (of 36 meV per formula unit on average).", "In undoped crystals, on 33 energies (of 47 meV per formula unit on average), the differences from the RPA are 6% for r²SCAN+rVV10, 33% for r²SCAN, 13% for PBEsol, 35% for LDA and 50% for HSE06.", "A doped cell's stress-free phases are searched twice, the second time harder. So a lower form may remain.", "Another quasi-random arrangement of the dopants changed 84 energies between phases by 24% on average, and 28 meV per formula unit at most."], "energy_over_the_polar_phase_meV_per_formula_unit": {"monoclinic (P2₁/c)": {"r²SCAN+rVV10": -27.5, "r²SCAN": -43.2, "PBEsol": -42.9, "LDA": -31.2, "HSE06": -54.0, "methods_agree_on_the_sign": "yes"}, "antipolar orthorhombic (Pbca)": {"r²SCAN+rVV10": -18.8, "r²SCAN": -15.2, "PBEsol": -16.6, "LDA": -18.5, "HSE06": -12.9, "methods_agree_on_the_sign": "yes"}, "tetragonal (P4₂/nmc)": {"r²SCAN+rVV10": 27.4, "r²SCAN": 31.0, "PBEsol": 29.2, "LDA": 14.8, "HSE06": 30.1, "methods_agree_on_the_sign": "yes"}}, "lowest_of_these": {"r²SCAN+rVV10": "monoclinic", "r²SCAN": "monoclinic", "PBEsol": "monoclinic", "LDA": "monoclinic", "HSE06": "monoclinic"}, "changes": {"from": "Hf0.25Zr0.75O2, stress-free", "the monoclinic (P2₁/c) phase's energy over the polar phase's, in meV per formula unit": {"r²SCAN+rVV10": 8.9, "r²SCAN": 9.7, "PBEsol": 11.6, "LDA": 10.5, "HSE06": 9.9, "methods_agree_on_the_sign": "yes"}, "the antipolar orthorhombic (Pbca) phase's energy over the polar phase's, in meV per formula unit": {"r²SCAN+rVV10": -3.5, "r²SCAN": -3.7, "PBEsol": -4.0, "LDA": -4.0, "HSE06": -3.9, "methods_agree_on_the_sign": "yes"}, "the tetragonal (P4₂/nmc) phase's energy over the polar phase's, in meV per formula unit": {"r²SCAN+rVV10": -12.9, "r²SCAN": -12.3, "PBEsol": -9.0, "LDA": -9.8, "HSE06": -12.7, "methods_agree_on_the_sign": "yes"}, "the polar phase's gap, in eV": {"r²SCAN+rVV10": -2.94, "r²SCAN": -2.95, "PBEsol": -2.71, "LDA": -2.76, "HSE06": -3.46, "methods_agree_on_the_sign": "yes"}, "the polar phase's last filled and first empty levels, in eV": {"HSE06": [3.17, -0.28]}}, "phases": {"polar orthorhombic (Pca2₁)": {"search": "The last vacancy had 62 distinct sites, and r²SCAN+rVV10 refined 6.", "r²SCAN+rVV10": {"a_b_c_A": [5.258, 5.054, 5.043], "volume_per_cation_site_A3": 33.5, "by_element": {"Hf": {"coordination": 6.7, "bond_A": 2.129, "bader_charge_e": 2.71}, "Zr": {"coordination": 6.3, "bond_A": 2.141, "bader_charge_e": 2.54}, "O": {"coordination": 3.4, "bond_A": 2.137, "bader_charge_e": -1.35}}, "mean_anion_shifts_from_fluorite_A": {"tetragonal_along_a": 0.373, "polar_along_c": 0.315, "antipolar_along_c": 0.31}, "rms_shift_from_the_pure_phase_A": 0.05}, "r²SCAN": {"a_b_c_A": [5.272, 5.065, 5.06]}, "PBEsol": {"a_b_c_A": [5.247, 5.045, 5.032]}, "LDA": {"a_b_c_A": [5.204, 5.009, 4.988]}, "gap_eV": {"r²SCAN+rVV10": 1.55, "r²SCAN": 1.53, "PBEsol": 1.24, "LDA": 1.21, "HSE06": 2.16}, "lowest_sites_found": [{"what": "anion vacancy", "bonded_sites": ["Hf", "Zr", "Zr", "Zr"], "nearest_vacancy_A": 3.5}, {"what": "anion vacancy", "bonded_sites": ["Zr", "Zr", "Zr", "Zr"], "nearest_vacancy_A": 5.7}, {"what": "anion vacancy", "bonded_sites": ["Zr", "Zr", "Zr", "Zr"], "nearest_vacancy_A": 3.5}]}, "monoclinic (P2₁/c)": {"search": "The last vacancy had 62 distinct sites, and r²SCAN+rVV10 refined 6.", "r²SCAN+rVV10": {"a_b_c_A": [5.253, 5.11, 5.223], "angles_deg": [90.0, 90.0, 98.9], "volume_per_cation_site_A3": 34.63, "by_element": {"Hf": {"coordination": 6.8, "bond_A": 2.13, "bader_charge_e": 2.72}, "Zr": {"coordination": 6.3, "bond_A": 2.136, "bader_charge_e": 2.53}, "O": {"coordination": 3.4, "bond_A": 2.135, "bader_charge_e": -1.35}}}, "r²SCAN": {"a_b_c_A": [5.3, 5.138, 5.216], "angles_deg": [90.0, 90.0, 99.2]}, "PBEsol": {"a_b_c_A": [5.262, 5.111, 5.206], "angles_deg": [90.0, 90.0, 99.3]}, "LDA": {"a_b_c_A": [5.202, 5.065, 5.177], "angles_deg": [90.0, 90.0, 99.2]}, "gap_eV": {"r²SCAN+rVV10": 1.0, "r²SCAN": 1.0, "PBEsol": 0.67, "LDA": 0.63, "HSE06": 1.53}, "last_filled_and_first_empty_levels'_shifts_from_the_polar_phase_eV": {"HSE06": [0.51, -0.12]}, "lowest_sites_found": [{"what": "anion vacancy", "bonded_sites": ["Zr", "Zr", "Zr", "Zr"], "nearest_vacancy_A": 4.2}, {"what": "anion vacancy", "bonded_sites": ["Zr", "Zr", "Zr", "Zr"], "nearest_vacancy_A": 2.9}, {"what": "anion vacancy", "bonded_sites": ["Zr", "Zr", "Zr"], "nearest_vacancy_A": 2.9}]}, "antipolar orthorhombic (Pbca)": {"search": "The last vacancy had 62 distinct sites, and r²SCAN+rVV10 refined 6.", "r²SCAN+rVV10": {"a_b_c_A": [5.25, 5.025, 5.043], "volume_per_cation_site_A3": 33.26, "by_element": {"Hf": {"coordination": 6.9, "bond_A": 2.135, "bader_charge_e": 2.73}, "Zr": {"coordination": 6.3, "bond_A": 2.142, "bader_charge_e": 2.53}, "O": {"coordination": 3.4, "bond_A": 2.139, "bader_charge_e": -1.35}}}, "r²SCAN": {"a_b_c_A": [5.259, 5.039, 5.061]}, "PBEsol": {"a_b_c_A": [5.24, 5.016, 5.033]}, "LDA": {"a_b_c_A": [5.203, 4.979, 4.988]}, "gap_eV": {"r²SCAN+rVV10": 1.55, "r²SCAN": 1.52, "PBEsol": 1.21, "LDA": 1.19, "HSE06": 2.14}, "last_filled_and_first_empty_levels'_shifts_from_the_polar_phase_eV": {"HSE06": [0.01, -0.01]}, "lowest_sites_found": [{"what": "anion vacancy", "bonded_sites": ["Zr", "Zr", "Zr", "Zr"], "nearest_vacancy_A": 5.9}, {"what": "anion vacancy", "bonded_sites": ["Zr", "Zr", "Zr", "Zr"], "nearest_vacancy_A": 3.7}, {"what": "anion vacancy", "bonded_sites": ["Zr", "Zr", "Zr", "Zr"], "nearest_vacancy_A": 3.7}]}, "tetragonal (P4₂/nmc)": {"search": "The last vacancy had 60 distinct sites, and r²SCAN+rVV10 refined 6.", "r²SCAN+rVV10": {"a_b_c_A": [5.177, 5.07, 5.063], "volume_per_cation_site_A3": 33.22, "by_element": {"Hf": {"coordination": 6.6, "bond_A": 2.138, "bader_charge_e": 2.73}, "Zr": {"coordination": 6.4, "bond_A": 2.156, "bader_charge_e": 2.55}, "O": {"coordination": 3.4, "bond_A": 2.15, "bader_charge_e": -1.36}}, "rms_shift_from_the_pure_phase_A": 0.06, "share_of_Hf_and_Zr_with_eight_bonds_of_those_that_vacancies_allow": 1}, "r²SCAN": {"a_b_c_A": [5.201, 5.081, 5.074]}, "PBEsol": {"a_b_c_A": [5.157, 5.061, 5.053]}, "LDA": {"a_b_c_A": [5.095, 5.022, 5.014]}, "gap_eV": {"r²SCAN+rVV10": 0.99, "r²SCAN": 1.01, "PBEsol": 0.74, "LDA": 0.66, "HSE06": 1.5}, "last_filled_and_first_empty_levels'_shifts_from_the_polar_phase_eV": {"HSE06": [0.6, -0.05]}, "lowest_sites_found": [{"what": "anion vacancy", "bonded_sites": ["Hf", "Zr", "Zr", "Zr"], "nearest_vacancy_A": 4.4}, {"what": "anion vacancy", "bonded_sites": ["Zr", "Zr", "Zr", "Zr"], "nearest_vacancy_A": 2.6}, {"what": "anion vacancy", "bonded_sites": ["Zr", "Zr", "Zr", "Zr"], "nearest_vacancy_A": 2.6}]}, "non-polar orthorhombic (Pbcn)": {"not_found": "The Pbcn phase wasn't found with fewer vacancies, so there was no cell to put these in."}}, "r²SCAN+rVV10_structure_of_the_polar_phase": {"cell_A": [[10.516, 0.0, 0.0], [0.0, 10.107, 0.0], [0.0, 0.0, 10.086]], "fractional_positions": {"Hf": "0.0163 0.0103 0.9998; 0.9834 0.2411 0.7496; 0.2685 0.7442 0.5025; 0.4830 0.2401 0.2504; 0.4843 0.2423 0.7507; 0.5175 0.5088 0.9988; 0.7344 0.0092 0.7512; 0.7659 0.2413 0.9985", "Zr": "0.0150 0.0064 0.4995; 0.9844 0.2406 0.2495; 0.0139 0.5089 0.0002; 0.0142 0.5091 0.4950; 0.9881 0.7382 0.2480; 0.9829 0.7428 0.7494; 0.2332 0.0087 0.2484; 0.2338 0.0108 0.7512; 0.2658 0.2435 0.0003; 0.2653 0.2415 0.4994; 0.2338 0.5081 0.2519; 0.2329 0.5091 0.7489; 0.2662 0.7412 0.0007; 0.5162 0.0107 0.9999; 0.5162 0.0098 0.4999; 0.5157 0.5069 0.5031; 0.4836 0.7415 0.2511; 0.4840 0.7434 0.7524; 0.7346 0.0073 0.2487; 0.7663 0.2388 0.5005; 0.7312 0.5043 0.2513; 0.7359 0.5080 0.7486; 0.7681 0.7433 0.0017; 0.7655 0.7397 0.4992", "O": "0.1316 0.1461 0.1244; 0.1178 0.1441 0.3753; 0.1320 0.1454 0.6256; 0.1163 0.1464 0.8753; 0.0603 0.4143 0.1855; 0.1845 0.4145 0.4350; 0.0661 0.4112 0.6868; 0.1861 0.4149 0.9366; 0.1320 0.6468 0.1324; 0.1328 0.6452 0.6172; 0.1172 0.6471 0.8749; 0.0636 0.9142 0.1817; 0.1827 0.9067 0.4295; 0.0648 0.9115 0.6846; 0.1855 0.9137 0.9355; 0.3833 0.1052 0.1255; 0.3667 0.1046 0.3753; 0.3833 0.1073 0.6259; 0.3683 0.1076 0.8747; 0.3125 0.3344 0.1860; 0.4351 0.3369 0.4321; 0.3179 0.3412 0.6824; 0.4351 0.3404 0.9319; 0.3852 0.6050 0.1252; 0.3604 0.6095 0.3763; 0.3881 0.6096 0.6258; 0.3674 0.6048 0.8763; 0.3162 0.8385 0.1832; 0.4348 0.8403 0.4330; 0.3133 0.8404 0.6836; 0.4349 0.8392 0.9353; 0.6327 0.1469 0.1251; 0.6168 0.1445 0.3743; 0.6321 0.1450 0.6269; 0.6179 0.1469 0.8744; 0.5610 0.4107 0.1835; 0.6854 0.4095 0.4342; 0.5667 0.4132 0.6844; 0.6830 0.4105 0.9361; 0.6372 0.6414 0.1258; 0.6154 0.6458 0.3844; 0.6182 0.6445 0.8698; 0.5657 0.9103 0.1826; 0.6858 0.9116 0.4339; 0.5667 0.9103 0.6823; 0.6859 0.9154 0.9345; 0.8817 0.1050 0.1237; 0.8675 0.1023 0.3745; 0.8820 0.1017 0.6262; 0.8672 0.1056 0.8747; 0.8160 0.3413 0.1780; 0.9347 0.3348 0.4330; 0.8160 0.3352 0.6836; 0.9346 0.3376 0.9320; 0.8701 0.6027 0.3672; 0.8796 0.6042 0.6263; 0.8680 0.6036 0.8852; 0.8150 0.8336 0.1872; 0.9376 0.8323 0.4415; 0.8103 0.8353 0.6879; 0.9350 0.8420 0.9317"}}, "run_times": ["one phase's search with PET-MAD, and its r²SCAN+rVV10 relaxations in our DFT code, 5 runs (96 atoms): 59 to 86 s each on 4 vCPUs (AMD EPYC).", "r²SCAN+rVV10 single points in our DFT code with a vacancy on each distinct site, and relaxations with steps from PET-MAD, 13 runs (93 to 95 atoms): 2,105 to 3,475 s each on 4 vCPUs (AMD EPYC).", "tighter r²SCAN+rVV10 relaxations of the phases in our DFT code, 4 runs (93 atoms): 126 to 223 s each on 8 vCPUs (Intel Xeon).", "r²SCAN+rVV10 single points in our DFT code, with a search for lower electronic states and Bader charges (93 atoms): 1,921 s on 16 vCPUs (AMD EPYC).", "the phases, bands and saddle relaxed again in r²SCAN, in our DFT code, with steps from PET-MAD (93 atoms): 32,563 s on 8 vCPUs (AMD EPYC).", "tighter r²SCAN relaxations of the phases in our DFT code (93 atoms): 516 s on 8 vCPUs (Intel Xeon).", "r²SCAN single points in our DFT code, with a search for lower electronic states (93 atoms): 783 s on 16 vCPUs (AMD EPYC).", "the phases, bands and saddle relaxed again in PBEsol, in our DFT code, with steps from PET-MAD (93 atoms): 27,963 s on 8 vCPUs (AMD EPYC).", "tighter PBEsol relaxations of the phases in our DFT code (93 atoms): 490 s on 8 vCPUs (Intel Xeon).", "PBEsol single points in our DFT code, with a search for lower electronic states (93 atoms): 283 s on 16 vCPUs (AMD EPYC).", "the phases, bands and saddle relaxed again in LDA, in our DFT code, with steps from PET-MAD (93 atoms): 25,395 s on 8 vCPUs (AMD EPYC).", "tighter LDA relaxations of the phases in our DFT code (93 atoms): 164 s on 8 vCPUs (Intel Xeon).", "LDA single points in our DFT code, with a search for lower electronic states (93 atoms): 631 s on 16 vCPUs (AMD EPYC).", "HSE06 single points in our DFT code, with a search for lower electronic states (93 atoms): 280 s on one H200."]}